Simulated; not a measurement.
{"formula": "CaRh4In6", "space_group": "I-42m", "property": "plasma frequency and Fermi velocity", "method": {"name": "r²SCAN", "program": "The DFT code and BoltzTraP2 26.3.1", "known_error": "In our tests on 28 metals, its plasma frequencies missed the measured ones by 13% in the median and were mostly too high, most of all in the magnets Fe and FeSn, at 1.7 and 2.6 times the measured."}, "notes": ["BoltzTraP2 interpolated the bands from 550 irreducible k-points. The sums over the Fermi surface are at 300 K, without spin–orbit coupling. The plasma frequency is Drude's, unscreened. All electrons are taken to have one mean free path λ, which isn't calculated. Correlations that make electrons heavier are left out."], "values": {"plasma_frequency_eV": 2.83, "rms_fermi_velocity_1e5_m_per_s": 3.5, "resistivity_times_mean_free_path_1e-16_ohm_m2": 23.3, "lowest_plasma_frequency_eV": 2.83, "highest_plasma_frequency_eV": 2.85, "resistivity_times_mean_free_path_along_best_axis_1e-16_ohm_m2": 22.1, "resistivity_times_mean_free_path_along_worst_axis_1e-16_ohm_m2": 23.9}, "structure": {"cell": {"a": 6.902, "c": 9.923}, "sites": [["Ca", "2a", 0, 0, 0], ["Rh", "8i", 0.1714, 0.1714, 0.4244], ["In", "4c", 0, 0.5, 0], ["In", "8i", 0.1791, 0.1791, 0.7073]], "relaxed_in": "r²SCAN", "starting_structure": "a calculated one from the Alexandria database"}, "ground_state": {"method": "r²SCAN", "program": "dft", "energy_above_hull_meV_per_atom": 95, "magnetic_order": "none"}, "notes_on_the_results": {"notes": ["The plasma frequency is 2.83 eV in the ab plane and 2.85 along c, with a root mean square of 2.83. On their own k-mesh, these sums have 0.54 states per eV and atom at the Fermi level.", "The resistivity times λ is 23.9 × 10⁻¹⁶ Ω m² in the ab plane and 22.1 along c, with a harmonic mean of 23.3."]}, "run_times": {"this_property": ["r²SCAN single point with band energies (11 atoms, 200 k-points, bands at 40 k-points): 39 s on 4 vCPUs (AMD EPYC).", "r²SCAN single point with band energies, 6 runs (11 atoms, 200 k-points): from 17 s (bands at 102 k-points) to 62 s (bands at 320 k-points) on 16 vCPUs, summing to 3.9 min.", "BoltzTraP2, band interpolation and Boltzmann transport, 4 runs (11 atoms, 6 bands): from 3 s (40 irreducible k-points) to 6 s (550 irreducible k-points) on 4 vCPUs (AMD EPYC), summing to 16 s.", "Together these used 66 vCPU-minutes."]}}